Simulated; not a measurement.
{"formula": "CoIn2", "space_group": "P-1", "property": "orbital make-up of the electronic states", "method": {"name": "r²SCAN, with Löwdin's projections of the states", "program": "our DFT code", "known_error": "In our tests on 61 crystals, our DFT code and VASP agreed within 0.05 eV on a centre and 1 point on a share nine times in ten, but another choice of orbitals often changes a share by 10 to 60% of itself, and typically moves a centre by 0.1 eV, or by 0.3 for an early metal's d and 0.7 for a metal's p."}, "notes": ["Our DFT code projects the states on free atoms' orbitals, made orthogonal by Löwdin's method, and our own script averages over energy, so counts and shares are approximate.", "A shell's centre is the mean energy of the middle 80% of its filled states, over all its element's atoms, and its marks are the means around their 10% and 90% points. Its count includes its share of the bonds, so a formally empty shell has one too.", "Energies are from the Fermi level, and states are counted down to −12 eV, or −17 for In 5s and In 5p. A shell may have gaps between its marks, so its centre is a mean and needn't be a level. Weight in a distant band can pull a mark far out, and the centre too.", "Densities of states are of both spins, and are converged to about 5%, except beside narrow peaks and in dips. Those at the Fermi level are averaged over about 0.1 eV, so beside a steep edge they take in its tail.", "The rest of the states lies in shells that aren't named, such as most elements' outer s, or in no orbital, as between the atoms. Most metals' empty p shells aren't projected on, so their neighbours' counts and shares take in part of that weight.", "These states are calculated without spin–orbit coupling, which would split In 5p.", "The remaining notes are on the crystal's structure and ground state.", "r²SCAN puts the magnetic metals Cr, Fe and Co too low in energy beside many of their compounds, so one that has been made can seem unstable, most of all where that element is among its competing phases.", "r²SCAN can give a metal moments that are too large, or that the real one lacks, and can choose the wrong order."], "caution": "The crystal's structure or ground state is in some doubt; see the notes after the results.", "structure": {"cell": {"a": 5.322, "b": 9.301, "c": 9.375, "alpha": 75.49, "beta": 89.86, "gamma": 82.07}, "sites": [["Co", "2i", 0.0168, 0.0061, 0.2495], ["Co", "2i", 0.1108, 0.495, 0.3907], ["Co", "2i", 0.3887, 0.5058, 0.109], ["Co", "2i", 0.4798, 0.996, 0.2507], ["In", "2i", 0.1308, 0.4228, 0.8909], ["In", "2i", 0.1869, 0.2435, 0.6079], ["In", "2i", 0.1949, 0.2583, 0.2707], ["In", "2i", 0.2306, 0.0803, 0.9761], ["In", "2i", 0.2688, 0.92, 0.5238], ["In", "2i", 0.3026, 0.7432, 0.2298], ["In", "2i", 0.3161, 0.7565, 0.8917], ["In", "2i", 0.3697, 0.5745, 0.6104]], "relaxed_in": "r²SCAN", "starting_structure": "a measured one from the Crystallography Open Database"}, "values": {"filled_shells": {"Co 3d": {"electrons_per_atom": 7.9, "centre_eV": -2.15, "lower_mark_eV": -3.7, "upper_mark_eV": -0.7}, "In 5s": {"electrons_per_atom": 1.2, "centre_eV": -5.47, "lower_mark_eV": -9.2, "upper_mark_eV": -1.7}, "In 5p": {"electrons_per_atom": 2.1, "centre_eV": -3.78, "lower_mark_eV": -8.2, "upper_mark_eV": -0.8}}, "states_at_the_fermi_level_per_eV_per_atom": 0.48, "mean_states_per_eV_per_atom_in_ranges_from_the_fermi_level": {"−1.5 to 0 eV": 0.74, "−0.3 to 0 eV": 0.48, "0 to 0.3 eV": 0.51, "0 to 1.5 eV": 0.55}, "shares_at_the_fermi_level_percent": {"Co 3d": 56, "In 5p": 32, "In 5s": 9, "the rest": 4}, "states_at_the_fermi_level_per_eV_per_atom_of_its_element": {"Co 3d": 0.81, "In 5s": 0.066, "In 5p": 0.23}}, "ground_state": {"method": "r²SCAN", "program": "our DFT code", "energy_above_hull_meV_per_atom": 54, "magnetic_order": "ferrimagnetic", "kind_of_order_is_decided_in_this_method": false}, "notes_on_the_results": {"notes": ["Within 1.5 eV of the Fermi level the density of states, per eV and atom and averaged over about 0.1 eV, is highest (1.04) at −1.35 eV. Within 1.5 eV of the Fermi level it is lowest (0.34) at the upper end of that range.", "The remaining notes are on the crystal's structure and ground state.", "The crystal's relaxation began in space group Fddd with 12 atoms in the primitive cell, and didn't keep that symmetry.", "The magnetic order is undecided, since the lowest states are too close to rank with confidence."]}, "run_times": {"this_property": ["Our DFT code, r²SCAN single point with density of states, with its SCF unconverged (24 atoms, 112 k-points, 832-point k-mesh for the density of states, spin-polarised): 11 min on 16 vCPUs (Intel Xeon).", "Our DFT code, r²SCAN single point with density of states (24 atoms, 112 k-points, 832-point k-mesh for the density of states, spin-polarised): 47 min on 32 vCPUs (AMD EPYC).", "Together these used 28 vCPU-hours."]}}